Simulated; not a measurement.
{"formula": "PtSb2", "space_group": "Pa-3", "property": "sound speeds, the Debye temperature, and rough estimates of the thermal conductivity", "method": {"name": "Christoffel's equation for sound, starting from the crystal as relaxed in vdW-DF3-opt2", "program": "VASP 6.6.1", "run_in": "vdW-DF3-opt2", "by_quantity": ["Debye temperature, longitudinal speed of sound, transverse speed of sound: vdW-DF3-opt2, from the elastic constants"], "in_general": "The elastic constants, from strained cells in the ground state's own method, give the speeds and the Debye temperature. Cahill's model gives the conductivity of a glass, and Slack's formula a rough one for the crystal, with no scattering calculated and the anharmonicity guessed from Poisson's ratio. In our test on 51 measured crystals, with r²SCAN's elastic constants, Slack's was typically off by a factor of 2.6, either way. The ground state's own program gives the stresses. Our own scripts fit the elastic constants to them, and apply the published formulas."}, "values": {"longitudinal_sound_speed_of_a_polycrystal_in_km/s": 4.22, "shear_sound_speed_of_a_polycrystal_in_km/s": 2.35, "Debye_mean_of_the_sound_speeds_in_km/s": 2.59, "highest_sound_speed_in_any_direction_in_km/s": 4.56, "lowest_sound_speed_in_any_direction_in_km/s": 2.08, "acoustic_impedance_of_a_polycrystal_in_MRayl": 44.3, "Debye_temperature_from_the_elastic_constants_in_K": 271, "least_lattice_thermal_conductivity_at_300_K_by_Cahill's_model_in_W/(m_K)": 0.58, "lattice_thermal_conductivity_at_300_K_by_Slack's_formula_in_W/(m_K)": null}, "structure": {"cell": {"a": 6.52}, "sites": [["Pt", "4a", 0, 0, 0], ["Sb", "8c", 0.3746, 0.3746, 0.3746]], "relaxed_in": "vdW-DF3-opt2", "starting_structure": "a measured one from the Crystallography Open Database"}, "notes_on_the_results": {"notes": ["Sound, from the elastic constants by VASP's vdW-DF3-opt2: in a polycrystal 4.22 km/s lengthwise and 2.35 in shear, from a bulk modulus of 110 GPa, a shear modulus of 57.8 GPa and a density of 10.51 g/cm³. Its acoustic impedance is 44.3 MRayl.", "The three waves' speeds in km/s are 4.56, 2.08 and 2.08 along a. Over all directions they range from 2.08 to 4.56.", "Debye temperature: 271 K, from a mean speed of 2.59 km/s, which is over the single crystal's directions and weights the slowest waves most.", "Cahill's model gives 0.58 W/(m K) at 300 K for the conductivity that its lattice would have as a glass, which is roughly the least that it could have.", "In vdW-DF3-opt2 it is a metal, whose electrons carry and scatter heat, so Slack's estimate is left out."]}, "run_times": {"this_calculation": ["The learned potential PET-OMat, finite-difference Hessian to precondition DFT's relaxation, 2 runs (12 atoms): 9 s each on 4 vCPUs (AMD EPYC).", "VASP, vdW-DF3-opt2 relaxation in a fixed cell for the elastic constants, 2 runs (12 atoms, 9×9×9 k-mesh, 3 steps): 46 to 48 min each on 16 vCPUs (AMD EPYC).", "Together these used 25 vCPU-hours."]}}